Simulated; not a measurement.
{"formula": "LaMg3Bi3", "space_group": "R-3", "property": "point defect", "of": {"defect": "Ca on La's site"}, "method": {"name": "r²SCAN+rVV10 supercell at one k-point, searched from several starting structures in PBEsol, corrected for its size, and set against HSE06's band edges", "program": "VASP 6.6.1, with our DFT code for the band edges and the permittivity, and pydefect 0.10.1 for the correction", "known_error": "Twenty-four acceptors' levels were 0.26 eV from measured ones on average, and mostly too deep; formation energies were 0.5 eV off for Schottky and Frenkel pairs, nearly all in halides, and a like calculation of neutral oxygen vacancies was 0.8 eV off."}, "notes": ["Charges from +1 to −1 were calculated, in a supercell of 56 atoms whose images lie 12.2 Å apart. There, at one mean-value k-point, away from Γ, VASP relaxed eight defect structures with PBEsol, and then, with r²SCAN+rVV10, the best at each charge that the defect held. A relaxation stops, often at its first step in the second functional, once it is predicted to gain under 4 meV more in the first or 8 meV in the second, and that gain is counted. One that runs out of steps may have up to 50 meV left. The size correction (after Kumagai and Oba) uses a static permittivity of 18 to 24 by axis.", "Only the nearest neighbours are listed, so longer bonds may be left out.", "The remaining notes are on the crystal's structure and ground state.", "Without spin–orbit coupling, the gap in r²SCAN+rVV10 of a compound of Pb, Bi or Po can be far wider than the real one, as it is in PbTe and Bi₂Te₃.", "With spin–orbit coupling a gap in r²SCAN+rVV10 is usually too narrow, so it needn't be nearer the real one than the gap without."], "caution": "Some of these results are doubtful; see the notes after them.", "values": {"host_band_gap_eV": 1.04, "stable_charges": [0, -1], "transition_levels": [{"charges": "0/-1", "above_valence_band_eV": 0.01, "below_conduction_band_eV": 1.03, "kind": "shallow acceptor"}], "formation_energy_with_fermi_level_at_valence_band_top_eV": {"0": 0.63, "-1": 0.64}, "formation_energy_with_fermi_level_in_mid_gap_eV": 0.12, "growth_for_these_energies": {"favours_the_defect": "most", "chemical_potentials_from_elements_at_0_K_eV": {"Ca": -2.44, "La": -2.66}, "in_equilibrium_with": ["solid Mg₃Bi₂ from the Materials Project", "solid CaMg₂Bi₂ from the Materials Project", "solid La₃Mg₂Bi₆ (structure by analogy)"]}}, "structure": {"cell": {"a": 8.25, "c": 22.95}, "sites": [["La", "6c", 0, 0, 0.1663], ["Mg", "18f", 0.0022, 0.3343, 0.6235], ["Bi", "18f", 0.0014, 0.3319, 0.42]], "relaxed_in": "r²SCAN+rVV10", "starting_structure": "a guess, made by putting other elements into another crystal's structure, and relaxing or resizing it with learned potentials"}, "ground_state": {"method": "r²SCAN+rVV10", "program": "our DFT code", "energy_above_hull_meV_per_atom": 0, "magnetic_order": "none"}, "notes_on_the_results": {"notes": ["Aligned by the mean electrostatic potential, HSE06's valence-band top lies 0.05 eV below r²SCAN+rVV10's, and its conduction-band bottom 0.05 eV above r²SCAN+rVV10's, whose gap is 0.95 eV with the supercell's settings. These values leave out spin–orbit coupling, which narrows the ground state's gap by 0.48 eV. Unless it is said below, a deep level stays put while those edges move, so its depth changes by that edge's shift.", "The level (0/−1) is shallow: no deeper state of its hole was found by a search that began in PBEsol, and a hydrogen-like model with a calculated band mass of 0.35 free-electron masses binds it by roughly 0.012 eV.", "At a charge of −1, it has 6 Bi at 3.30 Å and 6 Mg at 3.92 to 3.97 Å, where La had 6 Bi at 3.31 Å and 6 Mg at 3.94 to 3.97 Å.", "Much of the conduction-band bottom lies on La, whose 4f levels r²SCAN+rVV10 misplaces, so the defect's levels are less sure than usual.", "With the Fermi level less than 0.40 eV below the conduction-band bottom its energy is below zero, so it would form until it had pushed the Fermi level back."]}, "run_times": {"this_property": ["Our DFT code, r²SCAN single point, 2 runs (14 atoms): 7 s (25 k-points) and 18 s (98 k-points) on 4 vCPUs (AMD EPYC).", "Our DFT code, r²SCAN single point with band energies, 2 runs (14 atoms, 25 k-points): 8 s (bands at 32 k-points) and 15 s (bands at 44 k-points) on 16 vCPUs (AMD EPYC).", "Our DFT code, r²SCAN single point with band energies (14 atoms, 25 k-points, bands at 15 k-points): 11 s on 4 vCPUs (AMD EPYC).", "Our DFT code, HSE06 single point with band energies (14 atoms, 50 k-points, bands at 1 k-point): 2.5 min on 16 vCPUs (AMD EPYC).", "Our DFT code, r²SCAN single point with band energies (14 atoms, 50 k-points, bands at 4 k-points): 26 s on 4 vCPUs (Intel Xeon).", "Our DFT code, r²SCAN DFPT Γ-point phonons, permittivity and Born charges with their ground state (14 atoms, 4×4×4 k-mesh, 6×6×6 k-mesh for the density and further k-points of its own for the field's response): 3.4 min on 16 vCPUs (AMD EPYC).", "pydefect, finite-size charge corrections, 7 runs: 2 to 4 s each on 4 vCPUs (Intel Xeon), summing to 21 s.", "Its runs, timed or not, include those on the perfect crystal, and any on an element, but not those behind its hull of competing phases."]}}